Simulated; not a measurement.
{"film": "amorphous In–Zn oxide (In:Zn = 5:1)", "defect": "an oxygen vacancy", "method": "Plane-wave PAW DFT in VASP 6.6.1, with the potentials In_d, Ga_d_GW, Zn, O and H, at 450 eV, in a periodic amorphous cell of about 72 metal atoms, made self-consistent at the one k-point (¼, ¼, ¼). Each run begins with a rough one in PBEsol, which in a charged cell gives a BRMIX warning, as it starts from neutral atoms. Every run is a single point at a structure that r²SCAN relaxed in our DFT code, in a cell that a learned potential had quenched. A defect's structure is a minimum from a search about one site. It needn't be the lowest there, nor its charge the stable one. The cell has one defect for about 100 O, and a uniform background cancels any charge. Its O are matched to the perfect film's by the least movement, which also names any vacant site, and a distance from the defect is from the nearest of that site and its H. r²SCAN and LAK are meta-GGAs, and HSE06 is a screened hybrid. A quadrupole coupling, as NMR sees it, is C_Q = eQV_zz/h, where V_zz is the largest principal value in size of the electric field gradient at the nucleus, with the atoms at rest and no spin. η is that tensor's asymmetry, from 0 to 1, and near 1 the sign of C_Q means little. Q is 2.85783 for ²H, −25.58 for ¹⁷O, 772 for ¹¹⁵In, 107 for ⁷¹Ga and 122 for ⁶⁷Zn, in mb (Pyykkö, Mol. Phys. 116, 1328, 2018), the last good to 8%. The cores are frozen, so their polarisation is left out. The atoms described are any H, any hydroxyl's O, the nearest metal to any H on metal and, where electrons are trapped, the nearby metal or pair of metals whose spheres gain most s electrons in r²SCAN. Beside an H, those must also match the metals that hold the electrons in our DFT code. If that leaves no O or no metal, the most changed one is added, which is that within 4 Å whose 1s level the defect moves most, up or down. In, Ga and Zn count as bonded to O within 2.65, 2.35 and 2.5 Å, and to H within 2.45, 2.2 and 2.25, and H to O within 1.3.", "film's_making": "The film is modelled by 7 cubic, periodic and stoichiometric cells of 174 atoms, with no surface and no hydrogen of their own. A learned potential cooled each from a melt, at 30 K/ps from 1,900 to 700 K, at no pressure. Most compositions were cooled more slowly, but those like this one then tend to crystallise. 1 more of this film's cells was dropped for beginning to crystallise. r²SCAN relaxed the cells to zero pressure, though a cube keeps a shear stress of about 1 GPa, and aged them: it put a vacancy (neutral, and +2) or a proton at each O, or a hydride beside each metal atom, relaxed, undid that and relaxed again, and kept any form that was over 0.04 eV lower with no O–O or metal–metal bond. A wider search can still find lower ones. A sputtered or ALD film isn't made so, and its structure may differ.", "known_errors": "Against PySCF's r²SCAN with all electrons in 11 small molecules, the gradients at In, Ga and Zn were on average 10 to 12% too small with the usual potentials, and 2 to 4% with semicore ones, which free the next s and p shells. With either they were about 4% too small at O, and 3% too large at H. In four cells of amorphous InGaZnO₄, semicore potentials raised In's by 10%, Ga's by 9% and Zn's by 4%. No value here is corrected for that. In five defects' cells with the usual potentials, a cutoff of 600 eV or four k-points moved an element's in r²SCAN by under 1% on average. No larger cell was tried, and no second code has repeated a film.", "lab_check": "Against seven measured couplings of Zn, Ga and O in crystalline oxides and hydroxides, r²SCAN's median miss was 20%, which misses our bar of 15%, LAK's 20% and HSE06's 18%. r²SCAN's were 20 to 26% too small at three Ga, 43% at the one Zn, and up to 17% too large at three O. With semicore potentials, which we tried afterwards, its median miss was 18%. We found none at In or H, or in a film.", "series": "Quadrupole couplings: oxygen vacancies in amorphous In–Zn oxide (In:Zn = 5:1)", "cell": {"name": "cell 3, site 94", "atoms_with_no_defect": "In60 Zn12 O102", "side_Å": 13.24, "film's_density_g/cm³": 6.63}, "charge": "+2", "metals_about_the_vacant_site_in_the_perfect_film": "In4", "atoms_within_4_Å_of_the_defect_or_described_below,_by_their_numbers_in_this_cell,_xyz_in_Å": "the vacant site: 0.00 0.00 0.00; O 110: -0.92 -2.09 -0.21; In 6: 0.98 -2.13 0.46; In 52: 2.04 1.11 -0.63; O 128: 1.56 1.14 1.45; In 36: -2.11 -0.79 -1.20; O 105: 0.51 2.35 -0.98; In 4: -1.15 2.40 0.31; O 168: -2.60 0.95 0.08; O 87: 2.49 -0.90 -0.86; O 140: -1.59 0.79 -2.42; O 106: -2.02 -1.47 2.38; O 127: 2.56 -1.68 1.77; In 9: -1.35 0.19 3.37; O 155: 0.36 -3.27 2.20", "nuclei": [{"nucleus": "¹⁷O of atom 128", "is": "the most changed O within 4 Å", "neighbours_(and_how_many_O_each_metal_has)": "In at 2.11 Å (5 O), In at 2.12 Å (6 O), In at 2.13 Å (4 O)", "from_the_defect_Å": 2.41, "in_the_perfect_film": "In at 2.03 Å (6 O), In at 2.04 Å (5 O), In at 2.10 Å (5 O)", "moved_from_there_Å": 0.39, "in_the_perfect_film_in_r²SCAN": {"C_Q_MHz": 4.56, "η": 0.59}, "C_Q_MHz": {"r²SCAN": -2.8, "LAK": -2.56, "HSE06": -3.0}, "η": {"r²SCAN": 0.86, "LAK": 0.76, "HSE06": 0.92}}, {"nucleus": "¹¹⁵In of atom 52", "is": "the most changed metal within 4 Å", "neighbours": "O at 2.01, 2.07, 2.08 and 2.13 Å; nearest metal In at 3.42 Å", "from_the_defect_Å": 2.41, "in_the_perfect_film": "O at 2.09, 2.10, 2.10, 2.18 and 2.18 Å; nearest metal In at 3.22 Å", "moved_from_there_Å": 0.21, "in_the_perfect_film_in_r²SCAN": {"C_Q_MHz": 211, "η": 0.58}, "C_Q_MHz": {"r²SCAN": -256, "LAK": -254, "HSE06": -272}, "η": {"r²SCAN": 0.81, "LAK": 0.81, "HSE06": 0.8}}], "other_atoms_within_4_Å": {"columns": "the atom (and its neighbours), its distance from the defect in Å, C_Q in MHz in the perfect film in r²SCAN, the same here in r²SCAN, LAK and HSE06, and η here in r²SCAN", "rows": ["O 110 (In3, was In4) 2.29 1.63 5.89 5.49 6.19 0.56", "In 6 (5 O) 2.38 235 243 240 -257 0.98", "In 36 (5 O, was 6 O) 2.56 -227 -208 -206 -219 0.96", "O 105 (In3, was In4) 2.60 -1.51 5.12 4.68 5.42 0.35", "In 4 (5 O, was 6 O) 2.68 -313 319 314 336 0.67", "O 168 (In3, was In4) 2.77 -2.12 -3.16 -3.11 -3.24 0.47", "O 87 (In4, was In3) 2.78 -5.26 -4.13 -3.99 -4.30 0.90", "O 140 (In3) 3.00 -3.64 4.20 3.94 4.40 0.81", "O 106 (In3Zn, was In2Zn) 3.45 3.60 5.15 4.77 5.41 0.44", "O 127 (In4) 3.54 2.04 2.43 2.26 2.59 0.04", "In 9 (5 O) 3.64 -326 -325 -321 -348 0.16", "O 155 (In4) 3.95 2.62 2.55 2.36 2.69 0.83"]}, "run_times": ["r²SCAN ground state, with core levels and field gradients, in VASP, 2 runs (173 to 174 atoms): 525 to 604 s each on 16 vCPUs (AMD EPYC, Intel Xeon).", "LAK ground state, with core levels and field gradients, in VASP (173 atoms): 1,076 s on 16 vCPUs (AMD EPYC).", "HSE06 ground state, with core levels and field gradients, in VASP (173 atoms): 2,662 s on 16 vCPUs (AMD EPYC)."]}